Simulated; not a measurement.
{"formula": "ScNiSb2", "space_group": "P4/nmm", "property": "Bader charges", "method": {"name": "r²SCAN, with Bader's analysis of the density", "program": "our DFT code", "known_error": "In our tests on over 100 crystals, our DFT code's and VASP's mean charges of an element differed by 0.01 e in the median, and by about 0.3 e at most, in perchlorates, where our DFT code's match a calculation with all the electrons."}, "notes": ["A Bader charge is not an oxidation state: in a salt it's usually smaller, and in an alloy it also counts how the atoms share the space.", "Our own script averages the atoms' charges, and gives any maximum of the density on a bond between two like atoms of a non-metal or metalloid to those atoms.", "Electrons between the atoms, as in an electride, count as an atom's unless the density has a maximum there.", "The values leave out spin–orbit coupling."], "structure": {"origin_choice": 2, "cell": {"a": 4.26, "c": 8.967}, "sites": [["Sc", "2c", 0.25, 0.25, 0.2382], ["Ni", "2a", 0.75, 0.25, 0], ["Sb", "2b", 0.75, 0.25, 0.5], ["Sb", "2c", 0.25, 0.25, 0.8513]], "relaxed_in": "r²SCAN", "starting_structure": "a calculated one from the Alexandria database"}, "values": {"mean_charges_e": {"Sc": 1.56, "Ni": -0.43, "Sb": -0.57}, "mean_basin_volumes_Å3": {"Sc": 12.1, "Ni": 14.4, "Sb": 27.4}}, "ground_state": {"method": "r²SCAN", "program": "our DFT code", "energy_above_hull_meV_per_atom": 159, "magnetic_order": "none"}, "run_times": {"this_property": ["Our DFT code, r²SCAN single point with Bader charges (8 atoms, 512 k-points): 30 s on 4 vCPUs (Intel Xeon)."]}}